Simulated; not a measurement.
{"formula": "Fe3Ir2Pd", "space_group": "P4/mmm", "property": "orbital make-up of the electronic states", "method": {"name": "r²SCAN, with Löwdin's projections of the states", "program": "our DFT code", "known_error": "In our tests on 61 crystals, our DFT code and VASP agreed within 0.05 eV on a centre and 1 point on a share nine times in ten, but another choice of orbitals often changes a share by 10 to 60% of itself, and typically moves a centre by 0.1 eV, or by 0.3 for an early metal's d and 0.7 for a metal's p."}, "notes": ["Our DFT code projects the states on free atoms' orbitals, made orthogonal by Löwdin's method, and our own script averages over energy, so counts and shares are approximate.", "A shell's centre is the mean energy of the middle 80% of its filled states, over all its element's atoms, and its marks are the means around their 10% and 90% points. Its count includes its share of the bonds, so a formally empty shell has one too.", "Energies are from the Fermi level, and states are counted down to −12 eV. A shell may have gaps between its marks, so its centre is a mean and needn't be a level. Weight in a distant band can pull a mark far out, and the centre too.", "Densities of states are of both spins, and are converged to about 5%, except beside narrow peaks and in dips. Those at the Fermi level are averaged over about 0.1 eV, so beside a steep edge they take in its tail.", "The rest of the states lies in shells that aren't named, such as most elements' outer s, or in no orbital, as between the atoms. Most metals' empty p shells aren't projected on, so their neighbours' counts and shares take in part of that weight.", "These states are calculated without spin–orbit coupling, which would split Ir 5d.", "The remaining notes are on the crystal's structure and ground state.", "r²SCAN puts the magnetic metals Cr, Fe and Co too low in energy beside many of their compounds, so one that has been made can seem unstable, most of all where that element is among its competing phases.", "r²SCAN can give a metal moments that are too large, or that the real one lacks, and can choose the wrong order."], "values": {"filled_shells": {"Fe 3d": {"electrons_per_atom": 6.5, "centre_eV": -3.72, "lower_mark_eV": -5.7, "upper_mark_eV": -1.2}, "Ir 5d": {"electrons_per_atom": 8.1, "centre_eV": -3.47, "lower_mark_eV": -6.0, "upper_mark_eV": -1.1}, "Pd 4d": {"electrons_per_atom": 9.4, "centre_eV": -3.4, "lower_mark_eV": -5.3, "upper_mark_eV": -1.6}}, "states_at_the_fermi_level_per_eV_per_atom": 0.59, "mean_states_per_eV_per_atom_in_ranges_from_the_fermi_level": {"−1.5 to 0 eV": 0.83, "−0.3 to 0 eV": 0.41, "0 to 0.3 eV": 0.52, "0 to 1.5 eV": 1.18}, "shares_at_the_fermi_level_percent": {"Fe 3d": 53, "Ir 5d": 23, "Pd 4d": 7, "the rest": 16}, "states_at_the_fermi_level_per_eV_per_atom_of_its_element": {"Fe 3d": 0.63, "Ir 5d": 0.41, "Pd 4d": 0.25}}, "structure": {"cell": {"a": 2.803, "c": 10.303}, "sites": [["Fe", "1a", 0, 0, 0], ["Fe", "2g", 0, 0, 0.3255], ["Ir", "2h", 0.5, 0.5, 0.166], ["Pd", "1d", 0.5, 0.5, 0.5]], "relaxed_in": "r²SCAN", "starting_structure": "a calculated one from the Alexandria database"}, "ground_state": {"method": "r²SCAN", "program": "our DFT code", "energy_above_hull_meV_per_atom": 2, "magnetic_order": "antiferromagnetic"}, "notes_on_the_results": {"notes": ["Within 1.5 eV of the Fermi level the density of states, per eV and atom and averaged over about 0.1 eV, is highest (2.21) at +1.20 eV. Within 1.5 eV of the Fermi level it is lowest (0.35) at −0.20 eV."]}, "run_times": {"this_property": ["Our DFT code, r²SCAN single point with density of states (12 atoms, 9×9×9 k-mesh, 17×17×17 k-mesh for the density of states, spin-polarised): 81 s on 16 vCPUs (Intel Xeon)."]}}